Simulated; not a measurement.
{"material": "amorphous C₅₀H₅₀ at 2.273 g/cm³", "nominal_atomic_percent": {"C": 50.0, "H": 50.0}, "how_its_cells_were_made": "Learned potentials (NEPs) cooled 6 melts of about 152 atoms (starting temperature 4000 K) at 8.8 K/ps, at the stated density. Of several coolings of each, the amorphous one of lowest energy was annealed by the learned potential PET-MAD. The amorphous ones were 6 from NEP89. VASP, in r²SCAN+rVV10 without spin, then relaxed each glass's atoms at 0 K. Springs hindered gas molecules from forming while it was hot. The density is an input. So fast a quench leaves far more dangling bonds than a real film has, and the composition may really crystallise or unmix.", "cell": "Number 4 of 6. One cell's values scatter about the glass's.", "atoms_in_the_cell": {"C": 76, "H": 76}, "structure": {"method": "A learned potential's quench, last relaxed in r²SCAN+rVV10 by our DFT code.", "cubic_cell_side_angstrom": 8.975, "positions_angstrom": {"C": [[3.51, 8.87, 6.87], [2.07, 8.88, 7.14], [8.77, 6.46, 0.39], [0.22, 8.27, 2.23], [2.04, 3.23, 8.46], [3.58, 5.15, 0.53], [0.63, 2.29, 6.56], [4.52, 6.31, 0.28], [5.26, 6.84, 1.46], [4.3, 6.7, 2.6], [7.14, 7.81, 3.36], [1.5, 5.25, 4.25], [7.51, 6.66, 2.48], [8.27, 6.26, 8.14], [8.35, 7.32, 1.44], [6.77, 2.01, 8.89], [2.24, 2.35, 1.72], [6.17, 1.42, 2.22], [3.83, 1.13, 6.09], [4.38, 5.24, 2.91], [7.47, 8.5, 7.45], [4.18, 8.96, 3.1], [1.19, 0.12, 1.4], [3.47, 3.69, 6.25], [4.05, 5.11, 4.37], [2.26, 4.6, 6.47], [2.06, 1.09, 2.11], [4.68, 0.68, 0.18], [7.7, 6.74, 5.78], [6.38, 5.95, 1.81], [0.68, 0.73, 0.12], [7.57, 1.28, 2.8], [6.69, 4.11, 7.62], [3.5, 3.07, 1.95], [5.94, 3.21, 8.54], [6.83, 7.58, 4.83], [1.15, 4.34, 5.44], [5.29, 1.29, 6.1], [1.32, 6.78, 6.38], [1.86, 0.9, 8.18], [1.87, 2.18, 7.44], [8.15, 8.9, 3.14], [3.43, 4.58, 1.94], [0.96, 2.88, 5.22], [0.23, 2.05, 0.4], [5.32, 7.24, 4.88], [0.53, 6.44, 4.07], [0.15, 2.54, 4.02], [1.02, 5.54, 0.89], [8.01, 2.58, 0.45], [8.36, 5.77, 3.35], [0.21, 7.03, 5.45], [2.21, 5.55, 8.91], [7.38, 7.05, 7.23], [1.29, 2.99, 0.76], [3.88, 3.72, 4.82], [6.08, 0.93, 0.77], [2.55, 6.02, 6.07], [1.17, 7.57, 3.24], [6.94, 3.56, 6.28], [3.22, 2.3, 6.77], [2.8, 5.86, 4.63], [1.85, 8.65, 4.06], [1.78, 4.54, 7.87], [2.45, 6.93, 8.46], [1.52, 7.59, 7.56], [8.1, 3.82, 1.23], [2.77, 0.57, 3.3], [5.17, 5.76, 5.13], [7.69, 2.11, 4.05], [4.36, 8.54, 8.11], [3.7, 7.35, 8.66], [5.77, 4.8, 2.56], [5.24, 1.0, 3.33], [0.55, 4.19, 1.2], [4.54, 7.64, 3.68]], "H": [[2.95, 6.83, 4.19], [0.66, 1.72, 3.55], [7.54, 5.69, 5.66], [2.7, 0.92, 8.84], [0.19, 8.12, 5.39], [7.49, 1.51, 4.92], [5.61, 1.53, 7.09], [6.04, 2.49, 2.15], [6.69, 0.03, 0.75], [4.98, 7.75, 5.75], [7.64, 4.32, 8.08], [7.08, 1.55, 7.96], [6.34, 6.76, 7.39], [5.7, 3.78, 0.45], [3.82, 2.27, 7.65], [6.96, 8.58, 5.23], [8.89, 2.91, 7.09], [6.22, 8.18, 2.94], [5.6, 7.84, 1.26], [8.61, 0.1, 4.1], [3.38, 6.4, 6.64], [2.45, 4.85, 2.25], [6.99, 2.94, 4.05], [4.28, 4.13, 6.84], [0.14, 1.33, 6.44], [3.48, 0.97, 5.1], [3.07, 3.16, 8.74], [1.91, 8.33, 1.07], [6.64, 0.04, 7.04], [5.7, 3.93, 1.94], [5.64, 2.04, 5.44], [1.54, 0.22, 6.26], [1.97, 7.13, 2.66], [5.0, 2.98, 8.08], [0.27, 3.32, 3.28], [6.06, 3.63, 5.67], [2.41, 8.21, 4.88], [1.93, 2.45, 4.98], [3.1, 3.27, 4.22], [7.73, 4.06, 5.75], [4.18, 2.75, 1.17], [6.74, 5.67, 0.83], [3.66, 8.05, 6.2], [3.33, 6.93, 2.16], [7.24, 2.54, 6.34], [5.87, 0.62, 4.11], [8.74, 5.51, 7.55], [4.79, 3.18, 4.64], [0.7, 4.55, 7.84], [8.79, 5.0, 2.74], [4.18, 8.71, 2.06], [7.69, 3.63, 2.22], [0.6, 7.81, 8.04], [3.98, 4.38, 8.88], [5.07, 5.6, 6.19], [8.26, 1.69, 2.11], [7.75, 5.24, 4.08], [5.26, 6.02, 8.52], [1.13, 0.33, 4.53], [6.17, 5.05, 7.54], [3.94, 0.62, 0.96], [3.98, 2.72, 2.84], [8.36, 8.92, 6.99], [2.9, 1.47, 3.88], [1.34, 6.08, 1.76], [0.24, 4.71, 5.89], [6.35, 4.47, 3.4], [4.82, 1.88, 3.77], [7.46, 8.65, 8.51], [5.31, 8.18, 7.74], [8.88, 0.12, 8.71], [7.53, 4.61, 0.83], [6.08, 5.26, 4.85], [4.42, 1.61, 8.71], [1.49, 4.66, 3.35], [5.74, 0.38, 5.79]]}}, "density": {"method": "It's an input.", "g_per_cm3": 2.27}, "pressure": {"method": "The static pressure at that density, in r²SCAN+rVV10 by our DFT code.", "known_error": "It was within 1.5 GPa of VASP's in 19 films. It depends on the quench, and isn't a prediction of a deposited film's stress.", "caution": "Some of these results are doubtful; see the notes after them.", "gpa": 31.5, "notes_on_the_results": {"caution": ["At this density the quenched network is strongly compressed, so the values below aren't those of a film that is free of stress."]}}, "thermal_conductivity": {"method": "Calculated by the harmonic theory of Allen and Feldman, in r²SCAN+rVV10 without spin, by our plane-wave PAW DFT code. That relaxed the cell's atoms again at its volume, to 0.003 eV/Å, and found its force constants by perturbation theory, at 500 eV and the k-point (¼, ¼, ¼). They were interpolated to 4×4×4 wavevectors. The long-ranged forces of the Born charges are left out in this cell, where the filled and empty levels at that k-point, which may be a defect's, lie within 0.5 eV, and the levels there are smeared by 0.05 eV. A mode's diffusivity sums its couplings to the others by the heat flux, and we gave that sum's delta function a Gaussian's standard deviation of 2.7 meV, which is four spacings of the lower half of the modes. The modes have Bose–Einstein statistics, and the structure is frozen at every temperature. Anharmonicity, the long free paths of sound waves, any electrons' heat and a film's interfaces are left out.", "known_error": "It failed its check, and can read far too low. For 17 films of silicon nitride, silicon and carbon at room temperature, it gave a median 0.7 of the measured value, and 0.4 to 1.0 for eight in ten. It told them apart no better than one constant does. Hydrogenated silicon came out at a third of the measured value, and a bulk diamond-like carbon at under a tenth. Three carbon films read 0.8 to 1.5 at room temperature, and 0.4 to 0.9 at 100 K.", "cautions": ["Some of these results are doubtful; see the notes after them."], "at_300_k_w_per_m_k": 1.44, "along_x_y_and_z_at_300_k_w_per_m_k": [1.43, 1.52, 1.35], "by_temperature_w_per_m_k": {"100 K": 0.421, "150 K": 0.73, "200 K": 1.0, "250 K": 1.24, "300 K": 1.44, "400 K": 1.75, "500 K": 1.98, "600 K": 2.14}, "notes_on_the_results": {"cautions": ["In this cell, halving or doubling the Gaussian changes the value at 300 K by 11%.", "In this cell, halving or doubling the Gaussian changes the value at 100 K by 31%."]}}, "run_times": ["r²SCAN+rVV10 relaxation, perturbation theory and Allen–Feldman sums in our DFT code (152 atoms): 509 s on 16 vCPUs (AMD EPYC)."]}